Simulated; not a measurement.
{"formula": "GeSe2", "space_group": "Fdd2", "property": "point defect", "of": {"defect": "As on Se's site", "site": ["Se", "16b", 0.0484, 0.0746, 0.2051]}, "method": {"name": "r²SCAN+rVV10 supercell at one k-point, searched from several starting structures in PBEsol, corrected for its size, and set against HSE06's band edges", "program": "VASP 6.6.1, with our DFT code for the band edges and the permittivity, and pydefect 0.10.1 for the correction", "known_error": "Twenty-four acceptors' levels were 0.26 eV from measured ones on average, and mostly too deep; formation energies were 0.5 eV off for Schottky and Frenkel pairs, nearly all in halides, and a like calculation of neutral oxygen vacancies was 0.8 eV off."}, "notes": ["Only the nearest neighbours are listed, so longer bonds may be left out.", "The remaining notes are on the crystal's structure and ground state.", "The gap in r²SCAN+rVV10 is typically 20 to 30% too narrow, by our tests."], "caution": "Some of these results are doubtful; see the notes after them.", "values": {"stable_charges": null, "transition_levels": null, "formation_energy_with_fermi_level_at_valence_band_top_eV": null, "formation_energy_with_fermi_level_in_mid_gap_eV": null}, "structure": {"cell": {"a": 12.382, "b": 23.671, "c": 7.163}, "sites": [["Ge", "8a", 0, 0, 0], ["Ge", "16b", 0.1235, 0.1383, -0.0163], ["Se", "16b", 0.0484, 0.0746, 0.2051], ["Se", "16b", 0.0579, 0.1288, 0.6748], ["Se", "16b", 0.0866, 0.2306, 0.0891]], "relaxed_in": "r²SCAN+rVV10", "starting_structure": "a calculated one from the Materials Project"}, "ground_state": {"method": "r²SCAN+rVV10", "program": "our DFT code", "energy_above_hull_meV_per_atom": 11, "magnetic_order": "none"}, "notes_on_the_results": {"notes": ["Charges from +1 to −1 were calculated, in a supercell of 54 atoms whose images lie 12.4 Å apart. There, at one mean-value k-point, away from Γ, VASP relaxed eight defect structures with PBEsol, and then, with r²SCAN+rVV10, the best at each charge that the defect held. A relaxation stops, often at its first step in the second functional, once it is predicted to gain under 4 meV more in the first or 8 meV in the second, and that gain is counted. One that runs out of steps may have up to 50 meV left. The size correction (after Kumagai and Oba) uses a static permittivity of 6.5 to 9.6 by axis. Of two sites it is on the one that is lowest at a charge of −1, by 0.23 eV in PBEsol. Its other charges were started only there, and on another site its levels may differ.", "The band edges are HSE06's, by our DFT code, 2.5 eV apart. Aligned by the mean electrostatic potential, HSE06's valence-band top lies 0.34 eV below r²SCAN+rVV10's, and its conduction-band bottom 0.31 eV above r²SCAN+rVV10's, whose gap is 1.83 eV with the supercell's settings. Unless it is said below, a deep level stays put while those edges move, so its depth changes by that edge's shift.", "The defect's levels aren't settled, since at a charge of +1 the whole cell rearranged. Started from the same rearrangement, the perfect supercell gains nothing that matters in PBEsol, so the rearrangement is the defect's own, and reaches too far for this cell.", "The study goes on without counting those runs of the defect, so none of the numbers below is settled. That leaves no calculated state at a charge of +1, though one there may be stable. It may lie far lower, so any formation energy below may be far too high, and any charge beyond those that were calculated is a guess. As the Fermi level rises through the gap, the defect's charge goes from 0 to −1. (0/−1) lies 1.42 eV above the valence-band top and 1.07 eV below the conduction-band bottom. A missing state could only deepen the acceptor level.", "At a charge of −1, it has 2 Ge at 2.39 Å, where Se had 2 Ge at 2.38 Å, and lies 0.4 Å off the site. At a charge of 0, with one unpaired electron and 67% of the atoms' spin on one As, it has 2 Ge at 2.43 Å, where Se had 2 Ge at 2.38 Å.", "Formation energy, not settled: 1.02 eV with the Fermi level in mid-gap (1.02 eV at the valence-band top and −0.05 eV at the conduction-band bottom), under the conditions of growth that favour the defect most, with chemical potentials, counted from the elements at 0 K, of −0.13 eV for As and −0.39 eV for Se, in equilibrium with solid GeAsSe from the Materials Project. Where the energy is below zero, the defect would form until it had moved the Fermi level.", "At a charge of −1 the defect can capture a hole from the valence-band top, which frees 1.42 eV. Its luminescence isn't settled, since its levels aren't, so these numbers are only for information. The atoms then move, by 5.7 amu^½ Å in mass-weighted distance, and give 0.26 eV to phonons, so the emission peaks at 1.16 eV. Of that relaxation, 0.06 eV is the correction for the cell's size, mostly for the ions' polarisation beyond it. The motion and its forces are only those within the cell. By the forces that set off that motion, the phonons' mean energy is 23 meV, and so the Huang–Rhys factor is 11. That makes the band 0.18 eV wide at half its height in the cold, and 0.28 eV at 300 K. The two states' parabolas cross 1.3 eV up, which is the classical barrier to capture without light. Any error in HSE06's gap passes into these energies.", "At a charge of +1 at least one starting structure didn't settle, or rearranged the whole cell, and is left out. It didn't settle on every site, so a lower one may have been missed.", "These further numbers aren't settled. A state at a charge of +1 isn't counted, since the whole cell rearranged. If it is counted, then by r²SCAN+rVV10's own states, at +1, 0 and −1, (+1/0) lies 0.67 eV above the valence-band top.", "The remaining notes are on the crystal's structure and ground state.", "The crystal lies 11 meV per atom above another structure of this formula, one from the Materials Project in space group I-42d."]}, "run_times": {"this_property": ["Our DFT code, r²SCAN single point, 2 runs (18 atoms): 23 s (21 k-points) and 60 s (81 k-points) on 4 vCPUs (Intel Xeon 6975P-C).", "Our DFT code, r²SCAN single point with band energies, 5 runs (18 atoms): from 23 s (21 k-points, bands at 10 k-points) to 1.7 min (63 k-points, bands at 4 k-points) on 4 vCPUs, summing to 4.9 min.", "Our DFT code, HSE06 single point with band energies (18 atoms, 21 k-points, bands at 3 k-points): 3.7 min on 16 vCPUs (AMD EPYC).", "Our DFT code, r²SCAN DFPT Γ-point phonons, permittivity and Born charges with their ground state (18 atoms, 32 k-points, further k-points of its own for the field's response): 9.2 min on 4 vCPUs (AMD EPYC).", "pydefect, finite-size charge corrections, 9 runs: 1 to 2 s each on 4 vCPUs (AMD EPYC), summing to 17 s.", "Its runs, timed or not, include those on the perfect crystal, and any on an element, but not those behind its hull of competing phases."]}}